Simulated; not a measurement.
{"material": "amorphous Hf₀.₇Al₀.₃O₁.₃₅N₀.₃₄ on Si", "family": "amorphous insulators on silicon, germanium and other cubic channels", "design": {"channel": "Si", "host": "Hf", "guest": "Al", "share": 0.3, "nitrogen": 0.2}, "what": "one cell of amorphous Hf₀.₇Al₀.₃O₁.₃₅N₀.₃₄", "formula": "Al12Hf28N14O53", "method": "Quenched from the melt with the learned potential PET-MAD, which also gave the vibrations, and relaxed with its cell in r²SCAN (our DFT code). The gap with vibrations is from one snapshot, so its difference from the gap at rest is noisy. A gap is at Γ. It passes over one filled level for every 20 anions, and up to as many empty ones that are spread over fewer than ten atoms. The optical permittivity is from r²SCAN in VASP.", "check_against_measurements": {"summary": "This method failed its check, against internal photoemission from one group on 12 channels and photoemission from seven groups on silicon. Between channels, a change in the insulator's conduction edge over the channel's valence edge was 0.68 eV off (root mean square), where 0.5 was allowed and predicting no change gives 0.70. A change of insulator was 0.69 eV off for electrons, against 0.64, and 0.87 for holes, against 0.92. Without silica, both were about twice as far off as predicting no change. Against internal photoemission, the conduction edges of insulators other than silica lay 0.5 eV too low on silicon, on average, and 0.5 eV too high on germanium. Barriers for holes were 0.7 eV too high on average, and Al₂O₃'s and HfO₂'s on silicon 0.9 to 2.3 eV too high. Nine of the alloy channels weren't compared, SiGe among them. The channel's gap, which the barrier for electrons subtracts, is unchecked, as are the density, the permittivity and the bonds.", "properties": {}}, "caveats": ["By our own rule, a cell is partly crystallised if its cations' strongest Bragg peak is over half a perfect crystal's. Glassy ones have 0.15 to 0.4 of it, and some lie between.", "The hybrid's gaps of these glasses can miss those of real films by about 2 eV either way. Silica's is 9.9 eV against a measured 8.9 (Afanas'ev and Stesmans, 2000)."], "quench_ps": 13.8, "partly_crystallised": false, "density_g_cm3": 7.737, "optical_permittivity_zz": 4.31, "gap_ev": {"r2scan": 3.629, "hse06": 4.514, "dielectric_dependent_pbe0": 5.114, "dielectric_dependent_pbe0_with_vibrations": 4.97}, "cations": {"Al": {"anions_around": 4.167, "median_bond_angstrom": 1.82}, "Hf": {"anions_around": 6.25, "median_bond_angstrom": 2.117}}, "largest_force_left_ev_angstrom": 0.044, "structure_from_learned_potential": {"lattice_angstrom": [[11.05, 0.0, 0.0], [0.0, 11.05, 0.0], [0.0, 0.0, 11.05]], "sites_fractional": [["O", 0.8716, 0.5919, 0.6646], ["O", 0.3249, 0.8527, 0.8961], ["O", 0.7038, 0.583, 0.4776], ["O", 0.5593, 0.1567, 0.8919], ["N", 0.4774, 0.3593, 0.7339], ["O", 0.3601, 0.902, 0.572], ["Al", 0.2596, 0.7038, 0.2413], ["Hf", 0.4992, 0.8964, 0.2384], ["Hf", 0.6708, 0.9397, 0.0015], ["Al", 0.2463, 0.4214, 0.3499], ["Al", 0.9254, 0.4572, 0.5884], ["Al", 0.1205, 0.1815, 0.4613], ["Hf", 0.5638, 0.2032, 0.3719], ["N", 0.8423, 0.003, 0.3837], ["O", 0.9188, 0.3471, 0.9317], ["O", 0.6959, 0.11, 0.5587], ["Hf", 0.4469, 0.8415, 0.73], ["O", 0.9811, 0.5596, 0.4802], ["O", 0.0912, 0.6703, 0.9939], ["Hf", 0.4556, 0.4636, 0.1318], ["O", 0.3886, 0.202, 0.4543], ["O", 0.0731, 0.5998, 0.7774], ["Hf", 0.9959, 0.8129, 0.0684], ["Al", 0.2027, 0.554, 0.0032], ["O", 0.7413, 0.5816, 0.1361], ["O", 0.8055, 0.0795, 0.0505], ["N", 0.6266, 0.8067, 0.3421], ["O", 0.5642, 0.3311, 0.5081], ["N", 0.5173, 0.0209, 0.3953], ["Hf", 0.1606, 0.442, 0.7635], ["Hf", 0.8448, 0.1923, 0.9062], ["Hf", 0.8396, 0.4391, 0.064], ["O", 0.8467, 0.5724, 0.9373], ["Hf", 0.6583, 0.3608, 0.6585], ["O", 0.7144, 0.3041, 0.0527], ["N", 0.9974, 0.2035, 0.347], ["N", 0.0686, 0.8093, 0.4965], ["O", 0.9865, 0.9505, 0.1955], ["Hf", 0.8848, 0.1026, 0.2191], ["O", 0.5336, 0.5512, 0.2593], ["O", 0.247, 0.744, 0.6652], ["N", 0.5753, 0.0348, 0.1343], ["Hf", 0.3994, 0.2166, 0.8215], ["Hf", 0.3736, 0.344, 0.5651], ["O", 0.2367, 0.1461, 0.8832], ["O", 0.7453, 0.206, 0.3196], ["Hf", 0.5628, 0.204, 0.0703], ["O", 0.0881, 0.7428, 0.2238], ["Al", 0.9498, 0.7065, 0.5602], ["O", 0.6029, 0.8941, 0.6364], ["O", 0.1507, 0.9431, 0.7223], ["Al", 0.9152, 0.6382, 0.8131], ["O", 0.1908, 0.3262, 0.4651], ["O", 0.2504, 0.2678, 0.6971], ["Hf", 0.6792, 0.6778, 0.6268], ["N", 0.5284, 0.5388, 0.9826], ["O", 0.398, 0.2889, 0.0088], ["O", 0.5181, 0.7138, 0.8486], ["O", 0.2992, 0.5032, 0.6602], ["N", 0.5798, 0.79, 0.0746], ["O", 0.2106, 0.3355, 0.216], ["Hf", 0.9604, 0.8645, 0.3591], ["N", 0.3366, 0.8308, 0.1468], ["O", 0.9914, 0.1236, 0.8408], ["O", 0.3697, 0.4767, 0.4385], ["O", 0.8709, 0.7143, 0.3134], ["O", 0.7496, 0.7348, 0.8044], ["Hf", 0.1586, 0.7708, 0.8259], ["Hf", 0.628, 0.0646, 0.7335], ["Hf", 0.6804, 0.6393, 0.3073], ["Hf", 0.6813, 0.932, 0.4645], ["N", 0.3111, 0.5819, 0.1243], ["O", 0.1841, 0.5661, 0.3339], ["Al", 0.3878, 0.0491, 0.5104], ["Hf", 0.2122, 0.2251, 0.049], ["O", 0.2951, 0.6122, 0.8777], ["Al", 0.1947, 0.8905, 0.5731], ["O", 0.2126, 0.0534, 0.5054], ["Al", 0.0479, 0.3079, 0.2291], ["O", 0.7798, 0.9941, 0.8169], ["O", 0.8189, 0.8197, 0.0258], ["O", 0.3416, 0.7415, 0.3745], ["Al", 0.8339, 0.8611, 0.7456], ["Hf", 0.6801, 0.6627, 0.975], ["O", 0.2806, 0.0761, 0.1061], ["Hf", 0.0086, 0.589, 0.3037], ["O", 0.6504, 0.5233, 0.7337], ["N", 0.8179, 0.8138, 0.5783], ["O", 0.0343, 0.2016, 0.1084], ["O", 0.9698, 0.7953, 0.8046], ["O", 0.7312, 0.2304, 0.7634], ["O", 0.0109, 0.1502, 0.5811], ["O", 0.5046, 0.2934, 0.2234], ["Hf", 0.4604, 0.546, 0.7853], ["O", 0.446, 0.0978, 0.6793], ["O", 0.1177, 0.9047, 0.978], ["O", 0.8163, 0.3495, 0.5504], ["Hf", 0.855, 0.1771, 0.4797], ["Hf", 0.415, 0.7176, 0.0128], ["Al", 0.2655, 0.9352, 0.038], ["N", 0.9643, 0.4462, 0.2018], ["N", 0.4856, 0.6715, 0.6287], ["O", 0.025, 0.3791, 0.6782], ["Hf", 0.3387, 0.648, 0.5251], ["O", 0.5542, 0.9383, 0.8539], ["O", 0.1785, 0.4051, 0.9457], ["Hf", 0.1219, 0.1193, 0.7314]]}, "structure_after_r2scan": {"lattice_angstrom": [[11.064, 0.003, -0.466], [0.003, 11.379, -0.391], [-0.466, -0.391, 10.884]], "sites_fractional": [["O", 0.8533, 0.5719, 0.7001], ["O", 0.3114, 0.8458, 0.9162], ["O", 0.7191, 0.5716, 0.4733], ["O", 0.5613, 0.1488, 0.9073], ["N", 0.4822, 0.3602, 0.7452], ["O", 0.3603, 0.918, 0.577], ["Al", 0.2602, 0.7121, 0.2323], ["Hf", 0.5123, 0.9049, 0.2422], ["Hf", 0.6539, 0.9536, 0.0028], ["Al", 0.2459, 0.4036, 0.3442], ["Al", 0.9109, 0.4687, 0.5927], ["Al", 0.1188, 0.1838, 0.443], ["Hf", 0.5553, 0.1871, 0.3674], ["N", 0.8526, 0.9943, 0.3974], ["O", 0.8731, 0.359, 0.9245], ["O", 0.7242, 0.0917, 0.582], ["Hf", 0.4611, 0.8249, 0.7072], ["O", 0.9658, 0.5646, 0.4887], ["O", 0.0853, 0.6469, 0.9484], ["Hf", 0.4709, 0.4663, 0.1198], ["O", 0.383, 0.1899, 0.4329], ["O", 0.0596, 0.6655, 0.7098], ["Hf", 0.9765, 0.795, 0.0509], ["Al", 0.2039, 0.5455, 0.9913], ["O", 0.7362, 0.6067, 0.134], ["O", 0.7846, 0.1308, 0.0603], ["N", 0.6316, 0.8048, 0.3453], ["O", 0.571, 0.3026, 0.527], ["N", 0.5227, 0.014, 0.4077], ["Hf", 0.1904, 0.4322, 0.7515], ["Hf", 0.878, 0.1877, 0.9114], ["Hf", 0.8235, 0.4627, 0.0633], ["O", 0.861, 0.6111, 0.9581], ["Hf", 0.6649, 0.3551, 0.6878], ["O", 0.6712, 0.3691, 0.0855], ["N", 0.9981, 0.1908, 0.3123], ["N", 0.076, 0.7976, 0.4838], ["O", 0.9698, 0.9379, 0.1875], ["Hf", 0.8629, 0.0848, 0.234], ["O", 0.5389, 0.555, 0.2627], ["O", 0.2772, 0.7451, 0.6622], ["N", 0.5934, 0.0469, 0.1595], ["Hf", 0.4101, 0.2232, 0.8256], ["Hf", 0.3836, 0.3277, 0.5591], ["O", 0.2485, 0.144, 0.8642], ["O", 0.7418, 0.1973, 0.3401], ["Hf", 0.5892, 0.2138, 0.0858], ["O", 0.0859, 0.7208, 0.208], ["Al", 0.9731, 0.7134, 0.573], ["O", 0.6058, 0.9018, 0.6331], ["O", 0.1435, 0.9321, 0.7093], ["Al", 0.9503, 0.6308, 0.8282], ["O", 0.1967, 0.319, 0.4585], ["O", 0.2554, 0.2719, 0.6934], ["Hf", 0.6939, 0.656, 0.632], ["N", 0.5248, 0.5589, 0.9825], ["O", 0.4051, 0.2952, 0.0089], ["O", 0.4899, 0.7173, 0.8485], ["O", 0.3108, 0.4943, 0.6397], ["N", 0.5699, 0.8097, 0.0681], ["O", 0.1975, 0.3275, 0.2028], ["Hf", 0.9649, 0.8579, 0.3492], ["N", 0.3396, 0.8351, 0.1643], ["O", 0.9953, 0.1296, 0.7975], ["O", 0.386, 0.4483, 0.4256], ["O", 0.8758, 0.7095, 0.3163], ["O", 0.7116, 0.7552, 0.8066], ["Hf", 0.1529, 0.7932, 0.8197], ["Hf", 0.6269, 0.0627, 0.7389], ["Hf", 0.6893, 0.6425, 0.3116], ["Hf", 0.701, 0.9196, 0.4819], ["N", 0.3119, 0.5858, 0.1223], ["O", 0.1836, 0.544, 0.3633], ["Al", 0.3881, 0.0519, 0.5095], ["Hf", 0.2201, 0.2264, 0.035], ["O", 0.2866, 0.5795, 0.8607], ["Al", 0.2103, 0.8628, 0.5694], ["O", 0.21, 0.068, 0.5126], ["Al", 0.0334, 0.2978, 0.1981], ["O", 0.7782, 0.9967, 0.8392], ["O", 0.7982, 0.8405, 0.0345], ["O", 0.3187, 0.7346, 0.3865], ["Al", 0.8208, 0.8566, 0.7682], ["Hf", 0.6748, 0.684, 0.972], ["O", 0.2739, 0.0795, 0.0986], ["Hf", 0.0147, 0.5842, 0.3152], ["O", 0.6472, 0.5235, 0.7523], ["N", 0.8264, 0.8008, 0.5998], ["O", 0.0332, 0.2142, 0.0505], ["O", 0.9507, 0.7977, 0.8507], ["O", 0.7263, 0.2219, 0.7832], ["O", 0.0214, 0.1786, 0.5658], ["O", 0.5032, 0.2869, 0.2281], ["Hf", 0.4631, 0.5473, 0.7794], ["O", 0.4558, 0.1223, 0.6662], ["O", 0.1115, 0.8883, 0.9947], ["O", 0.8135, 0.3447, 0.5733], ["Hf", 0.8468, 0.1754, 0.4991], ["Hf", 0.4098, 0.7183, 0.0147], ["Al", 0.2598, 0.931, 0.0555], ["N", 0.9561, 0.4428, 0.2025], ["N", 0.5001, 0.659, 0.6139], ["O", 0.0302, 0.4182, 0.6872], ["Hf", 0.3431, 0.618, 0.5067], ["O", 0.5385, 0.9429, 0.8442], ["O", 0.1788, 0.3961, 0.9335], ["Hf", 0.1358, 0.111, 0.7046]]}, "run_times": ["r²SCAN and HSE06 on the channel's crystal in our DFT code (8 atoms): 26 s on 16 vCPUs (Intel Xeon).", "melt, quench and vibrations of the glass with PET-MAD, 6 runs (107 atoms): 1,385 to 3,462 s each on 4 vCPUs (AMD EPYC, Intel Xeon).", "r²SCAN relaxation of the glass in our DFT code, 6 runs (107 atoms): 176 to 462 s each on 16 vCPUs (AMD EPYC, Intel Xeon).", "levels of the glass in our DFT code, once with HSE06 and twice with dielectric-dependent PBE0, 6 runs (107 atoms): 370 to 725 s each on 16 vCPUs (AMD EPYC, Intel Xeon).", "melt and quench of the insulator on the channel with PET-MAD, 10 runs (218 atoms): 1,037 to 1,689 s each on 16 vCPUs (AMD EPYC).", "r²SCAN relaxation of the stack in our DFT code, 10 runs (218 atoms): 164 to 442 s each on 16 vCPUs (Intel Xeon)."]}